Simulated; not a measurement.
{"formula": "K2Ca2(CO3)3", "space_group": "R3", "property": "infrared spectrum", "method": {"name": "r²SCAN, from the harmonic vibrations at Γ and the Born charges", "program": "dft", "known_error": "In our tests of r²SCAN on 200 measured infrared and Raman lines of 41 crystals, half of the frequencies were within 1.6% and nine in ten within 7%, soft ones worst, but no intensity was compared with a measurement."}, "notes": ["By symmetry, the optical modes are 31A + 31E, seen in both Raman and infrared spectra.", "Only a few kinds of bond are examined in naming a mode's motion, so it may also stretch others.", "The lines are at their harmonic, transverse frequencies. Stability away from Γ wasn't calculated. Intensities are areas, averaged over directions and for a mole of the formula as it's written. A relative one has the largest as 100. Brackets give the direction of the field that is absorbed. Only the main shares of the kinetic energy are given.", "The remaining notes are on the crystal's structure and ground state.", "The gap in r²SCAN is typically 20 to 30% too narrow, by our tests."], "structure": {"cell": {"a": 13.024, "c": 8.598}, "sites": [["K", "3a", 0, 0, 0], ["K", "9b", 0.0175, 0.4361, 0.7522], ["Ca", "3a", 0, 0, 0.4236], ["Ca", "9b", 0.0603, 0.6033, 0.3038], ["C", "9b", 0.141, 0.668, 0.9262], ["C", "9b", 0.1945, 0.474, 0.4108], ["O", "9b", 0.0042, 0.7286, 0.1714], ["O", "9b", 0.0364, 0.2404, 0.7752], ["O", "9b", 0.0735, 0.8538, 0.3718], ["O", "9b", 0.1615, 0.0673, 0.6064], ["O", "9b", 0.1623, 0.0836, 0.2345], ["O", "9b", 0.2013, 0.7453, 0.515]], "relaxed_in": "r²SCAN", "starting_structure": "a measured one from the Crystallography Open Database"}, "values": {"infrared_active_lines": 62, "strongest_line_cm-1": 1444, "its_intensity_km_per_mol": 3196, "total_intensity_km_per_mol": 9934, "highest_polar_longitudinal_frequency_cm-1": 1531, "lines": [{"frequency_cm-1": 43, "symmetry": "E (⊥ c)", "relative_intensity": 0, "raman_active": true, "kinetic_energy": "O 47%, K 45%"}, {"frequency_cm-1": 52, "symmetry": "A (∥ c)", "relative_intensity": 0, "raman_active": true, "kinetic_energy": "K 63%, O 27%"}, {"frequency_cm-1": 89, "symmetry": "A (∥ c)", "relative_intensity": 0, "raman_active": true, "kinetic_energy": "O 45%, K 37%"}, {"frequency_cm-1": 91, "symmetry": "E (⊥ c)", "relative_intensity": 2, "raman_active": true, "kinetic_energy": "K 50%, O 34%"}, {"frequency_cm-1": 99, "symmetry": "A (∥ c)", "relative_intensity": 0, "raman_active": true, "kinetic_energy": "O 44%, K 30%, Ca 25%"}, {"frequency_cm-1": 102, "symmetry": "A (∥ c)", "relative_intensity": 1, "raman_active": true, "kinetic_energy": "K 51%, O 32%"}, {"frequency_cm-1": 103, "symmetry": "E (⊥ c)", "relative_intensity": 0, "raman_active": true, "kinetic_energy": "K 40%, O 33%, Ca 23%"}, {"frequency_cm-1": 122, "symmetry": "E (⊥ c)", "relative_intensity": 0, "raman_active": true, "kinetic_energy": "K 64%, O 26%"}, {"frequency_cm-1": 128, "symmetry": "E (⊥ c)", "relative_intensity": 0, "raman_active": true, "kinetic_energy": "K 54%, O 36%"}, {"frequency_cm-1": 131, "symmetry": "A (∥ c)", "relative_intensity": 0, "raman_active": true, "kinetic_energy": "O 49%, K 38%"}, {"frequency_cm-1": 136, "symmetry": "A (∥ c)", "relative_intensity": 0, "raman_active": true, "kinetic_energy": "K 42%, O 36%, Ca 18%"}, {"frequency_cm-1": 139, "symmetry": "E (⊥ c)", "relative_intensity": 2, "raman_active": true, "kinetic_energy": "O 66%, K 18%"}, {"frequency_cm-1": 150, "symmetry": "E (⊥ c)", "relative_intensity": 0, "raman_active": true, "kinetic_energy": "O 62%, K 18%"}, {"frequency_cm-1": 159, "symmetry": "A (∥ c)", "relative_intensity": 0, "raman_active": true, "kinetic_energy": "O 63%, K 20%", "motion": "shifts CO₃ groups"}, {"frequency_cm-1": 161, "symmetry": "E (⊥ c)", "relative_intensity": 0, "raman_active": true, "kinetic_energy": "O 70%"}, {"frequency_cm-1": 167, "symmetry": "E (⊥ c)", "relative_intensity": 2, "raman_active": true, "kinetic_energy": "O 57%, K 26%"}, {"frequency_cm-1": 168, "symmetry": "A (∥ c)", "relative_intensity": 0, "raman_active": true, "kinetic_energy": "O 53%, K 26%, Ca 19%"}, {"frequency_cm-1": 176, "symmetry": "A (∥ c)", "relative_intensity": 0, "raman_active": true, "kinetic_energy": "O 67%, K 29%"}, {"frequency_cm-1": 177, "symmetry": "E (⊥ c)", "relative_intensity": 0, "raman_active": true, "kinetic_energy": "O 78%", "motion": "turns CO₃ groups"}, {"frequency_cm-1": 189, "symmetry": "A (∥ c)", "relative_intensity": 6, "raman_active": true, "kinetic_energy": "O 52%, Ca 23%"}, {"frequency_cm-1": 192, "symmetry": "E (⊥ c)", "relative_intensity": 0, "raman_active": true, "kinetic_energy": "O 71%"}, {"frequency_cm-1": 199, "symmetry": "A (∥ c)", "relative_intensity": 0, "raman_active": true, "kinetic_energy": "O 47%, Ca 43%"}, {"frequency_cm-1": 202, "symmetry": "E (⊥ c)", "relative_intensity": 3, "raman_active": true, "kinetic_energy": "O 61%, K 18%"}, {"frequency_cm-1": 204, "symmetry": "A (∥ c)", "relative_intensity": 0, "raman_active": true, "kinetic_energy": "O 80%", "motion": "turns CO₃ groups"}, {"frequency_cm-1": 219, "symmetry": "A (∥ c)", "relative_intensity": 0, "raman_active": true, "kinetic_energy": "O 62%, Ca 20%", "motion": "shifts CO₃ groups"}, {"frequency_cm-1": 222, "symmetry": "E (⊥ c)", "relative_intensity": 4, "raman_active": true, "kinetic_energy": "O 68%, Ca 22%"}, {"frequency_cm-1": 230, "symmetry": "A (∥ c)", "relative_intensity": 1, "raman_active": true, "kinetic_energy": "O 83%", "motion": "turns CO₃ groups"}, {"frequency_cm-1": 231, "symmetry": "E (⊥ c)", "relative_intensity": 5, "raman_active": true, "kinetic_energy": "O 54%, Ca 37%"}, {"frequency_cm-1": 243, "symmetry": "E (⊥ c)", "relative_intensity": 4, "raman_active": true, "kinetic_energy": "O 65%, Ca 24%"}, {"frequency_cm-1": 246, "symmetry": "A (∥ c)", "relative_intensity": 0, "raman_active": true, "kinetic_energy": "O 82%", "motion": "shifts CO₃ groups"}, {"frequency_cm-1": 253, "symmetry": "E (⊥ c)", "relative_intensity": 5, "raman_active": true, "kinetic_energy": "O 63%, Ca 28%"}, {"frequency_cm-1": 262, "symmetry": "A (∥ c)", "relative_intensity": 6, "raman_active": true, "kinetic_energy": "O 54%, Ca 43%"}, {"frequency_cm-1": 270, "symmetry": "E (⊥ c)", "relative_intensity": 12, "raman_active": true, "kinetic_energy": "Ca 51%, O 44%"}, {"frequency_cm-1": 272, "symmetry": "A (∥ c)", "relative_intensity": 0, "raman_active": true, "kinetic_energy": "Ca 48%, O 47%"}, {"frequency_cm-1": 276, "symmetry": "E (⊥ c)", "relative_intensity": 0, "raman_active": true, "kinetic_energy": "Ca 58%, O 39%"}, {"frequency_cm-1": 284, "symmetry": "A (∥ c)", "relative_intensity": 0, "raman_active": true, "kinetic_energy": "O 65%, Ca 30%"}, {"frequency_cm-1": 293, "symmetry": "E (⊥ c)", "relative_intensity": 1, "raman_active": true, "kinetic_energy": "O 64%, Ca 31%"}, {"frequency_cm-1": 294, "symmetry": "A (∥ c)", "relative_intensity": 5, "raman_active": true, "kinetic_energy": "O 48%, Ca 43%"}, {"frequency_cm-1": 694, "symmetry": "A (∥ c)", "relative_intensity": 0, "raman_active": true, "kinetic_energy": "O 92%", "motion": "bends CO₃ groups"}, {"frequency_cm-1": 695, "symmetry": "E (⊥ c)", "relative_intensity": 0, "raman_active": true, "kinetic_energy": "O 92%", "motion": "bends CO₃ groups"}, {"frequency_cm-1": 696, "symmetry": "A (∥ c)", "relative_intensity": 0, "raman_active": true, "kinetic_energy": "O 93%", "motion": "bends CO₃ groups"}, {"frequency_cm-1": 701, "symmetry": "E (⊥ c)", "relative_intensity": 0, "raman_active": true, "kinetic_energy": "O 93%", "motion": "bends CO₃ groups"}, {"frequency_cm-1": 702, "symmetry": "A (∥ c)", "relative_intensity": 0, "raman_active": true, "kinetic_energy": "O 92%", "motion": "bends CO₃ groups"}, {"frequency_cm-1": 703, "symmetry": "E (⊥ c)", "relative_intensity": 0, "raman_active": true, "kinetic_energy": "O 92%", "motion": "bends CO₃ groups"}, {"frequency_cm-1": 707, "symmetry": "A (∥ c)", "relative_intensity": 0, "raman_active": true, "kinetic_energy": "O 92%", "motion": "bends CO₃ groups"}, {"frequency_cm-1": 707, "symmetry": "E (⊥ c)", "relative_intensity": 0, "raman_active": true, "kinetic_energy": "O 92%", "motion": "bends CO₃ groups"}, {"frequency_cm-1": 864, "symmetry": "E (⊥ c)", "relative_intensity": 3, "raman_active": true, "kinetic_energy": "C 79%, O 21%", "motion": "bends CO₃ groups"}, {"frequency_cm-1": 870, "symmetry": "A (∥ c)", "relative_intensity": 0, "raman_active": true, "kinetic_energy": "C 78%, O 22%", "motion": "bends CO₃ groups"}, {"frequency_cm-1": 871, "symmetry": "A (∥ c)", "relative_intensity": 1, "raman_active": true, "kinetic_energy": "C 80%, O 20%", "motion": "bends CO₃ groups"}, {"frequency_cm-1": 872, "symmetry": "E (⊥ c)", "relative_intensity": 2, "raman_active": true, "kinetic_energy": "C 80%, O 20%", "motion": "bends CO₃ groups"}, {"frequency_cm-1": 1082, "symmetry": "E (⊥ c)", "relative_intensity": 0, "raman_active": true, "kinetic_energy": "O 100%", "motion": "stretches C–O symmetrically"}, {"frequency_cm-1": 1083, "symmetry": "A (∥ c)", "relative_intensity": 0, "raman_active": true, "kinetic_energy": "O 100%", "motion": "stretches C–O symmetrically"}, {"frequency_cm-1": 1085, "symmetry": "E (⊥ c)", "relative_intensity": 0, "raman_active": true, "kinetic_energy": "O 100%", "motion": "stretches C–O symmetrically"}, {"frequency_cm-1": 1086, "symmetry": "A (∥ c)", "relative_intensity": 0, "raman_active": true, "kinetic_energy": "O 100%", "motion": "stretches C–O symmetrically"}, {"frequency_cm-1": 1404, "symmetry": "E (⊥ c)", "relative_intensity": 15, "raman_active": true, "kinetic_energy": "C 73%, O 27%", "motion": "stretches C–O antisymmetrically"}, {"frequency_cm-1": 1408, "symmetry": "A (∥ c)", "relative_intensity": 77, "raman_active": true, "kinetic_energy": "C 73%, O 27%", "motion": "stretches C–O antisymmetrically"}, {"frequency_cm-1": 1444, "symmetry": "E (⊥ c)", "relative_intensity": 100, "raman_active": true, "kinetic_energy": "C 73%, O 27%", "motion": "stretches C–O antisymmetrically"}, {"frequency_cm-1": 1458, "symmetry": "A (∥ c)", "relative_intensity": 3, "raman_active": true, "kinetic_energy": "C 73%, O 27%", "motion": "stretches C–O antisymmetrically"}, {"frequency_cm-1": 1466, "symmetry": "E (⊥ c)", "relative_intensity": 21, "raman_active": true, "kinetic_energy": "C 72%, O 28%", "motion": "stretches C–O antisymmetrically"}, {"frequency_cm-1": 1477, "symmetry": "A (∥ c)", "relative_intensity": 9, "raman_active": true, "kinetic_energy": "C 72%, O 28%", "motion": "stretches C–O antisymmetrically"}, {"frequency_cm-1": 1495, "symmetry": "E (⊥ c)", "relative_intensity": 10, "raman_active": true, "kinetic_energy": "C 72%, O 28%", "motion": "stretches C–O antisymmetrically"}, {"frequency_cm-1": 1496, "symmetry": "A (∥ c)", "relative_intensity": 0, "raman_active": true, "kinetic_energy": "C 72%, O 28%", "motion": "stretches C–O antisymmetrically"}]}, "ground_state": {"method": "r²SCAN", "program": "dft", "energy_above_hull_meV_per_atom": 7, "magnetic_order": "none"}, "notes_on_the_results": {"notes": ["The Born charges, as means over directions and each element's atoms, are 1.21 for K, 2.42 for Ca, 2.08 for C and −1.50 for O. A line's dipole needn't follow from the mean Born charges, since their principal values run from 0.27 to 3.22 for C and from −2.68 to −0.80 for O."]}, "run_times": {"this_property": ["r²SCAN DFPT Γ-point phonons, permittivity and Born charges with their ground state (32 atoms, 3×3×3 k-mesh, further k-points of its own for the field's response): 99 s on 16 vCPUs (Intel Xeon)."]}}